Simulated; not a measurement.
{"formula": "Ni6ZnGa5", "space_group": "Cmmm", "property": "relaxed structure and formation energy", "method": {"name": "r²SCAN", "program": "dft", "known_error": "On alloys and other crystals with few anions or none in our tests, it missed measured formation enthalpies by 0.05 eV per atom and volumes by 1.5% on average. Its competing phases and elements may have used any of our builds. Put on one zero, their energies agreed within 0.13 meV per atom in nine of ten, but about one magnetic run in fifty ended in another state."}, "notes": ["A learned potential took the relaxation's first steps, and DFT finished it. No distortion of lower symmetry was looked for, except any that an order of spins or orbitals brings, so the crystal may be unstable against one.", "The hull is built from a list of measured and predicted phases of these elements, in the same method. Most of those were relaxed by a learned potential and then loosely by DFT, which in a few left the potential's cell as it was.", "In our tests the cohesive energies of 22 transition metals missed by 0.4 eV per atom on average, and a compound carries its elements' errors in proportion.", "The states at the Fermi level are averaged over about 0.1 eV.", "A label such as Ni1 counts that element's sites, in the structure's order.", "The formation energy is relative to ferromagnetic fcc Ni, hcp Zn and α-Ga.", "Our list of phases has no other structure of this formula, so none was compared."], "values": {"formation_energy_eV_per_atom": -0.356, "energy_above_hull_meV_per_atom": 29, "cohesive_energy_eV_per_atom": 3.99, "band_gap_eV": 0.0, "states_at_fermi_level_per_eV_per_atom": 0.44, "unenhanced_sommerfeld_coefficient_mJ_per_K2_per_mol_of_atoms": 1.04, "density_g_per_cm3": 8.93, "volume_Å3_per_atom": 11.87, "magnetic_order": "none", "dimensions_of_bonding": 3, "is_polar": false, "nearest_neighbours_Å": {"Ni–Ga": 2.46, "Ni–Zn": 2.51}, "neighbours": {"Ni1": "6 Ga (4 at 2.46 and 2 at 2.47 Å), 2 Zn at 2.51 Å and 6 Ni (1 at 2.79, 4 at 2.91 and 1 at 2.95 Å)", "Ni2": "7 Ga at 2.46 to 2.52 Å, 1 Zn at 2.52 Å and 6 Ni (2 at 2.82, 2 at 2.87 and 2 at 2.91 Å)", "Zn": "8 Ni (4 at 2.51 and 4 at 2.52 Å) and 6 Ga (4 at 2.84 and 2 at 2.87 Å)", "Ga1": "8 Ni (4 at 2.46 and 4 at 2.52 Å), 2 Zn at 2.87 Å and 4 Ga at 2.87 Å", "Ga2": "8 Ni (2 at 2.47, 4 at 2.49 and 2 at 2.50 Å), 2 Zn at 2.84 Å and 4 Ga (2 at 2.87 and 2 at 2.95 Å)", "Ga3": "8 Ni (4 at 2.46 and 4 at 2.49 Å) and 6 Ga (4 at 2.87 and 2 at 2.88 Å)"}, "lowest_mixture_of_other_formulas": [{"formula": "Ni3ZnGa3", "space_group": "Ia-3d", "share_of_atoms": 0.554, "formation_energy_eV_per_atom": -0.393, "structure_is_from": "the Materials Project"}, {"formula": "Ni13Ga9", "space_group": "C2/m", "share_of_atoms": 0.436, "formation_energy_eV_per_atom": -0.376, "structure_is_from": "the Materials Project"}, {"formula": "Ni6Zn5Ga", "space_group": "P2/m", "share_of_atoms": 0.01, "formation_energy_eV_per_atom": -0.286, "structure_is_from": "Alexandria"}], "energy_above_that_mixture_meV_per_atom": 29}, "structure": {"cell": {"a": 4.067, "b": 12.216, "c": 5.732}, "sites": [["Ni", "4k", 0, 0, 0.2571], ["Ni", "8n", 0, 0.3302, 0.2499], ["Zn", "2b", 0.5, 0, 0], ["Ga", "2c", 0.5, 0, 0.5], ["Ga", "4i", 0, 0.1626, 0], ["Ga", "4j", 0, 0.1664, 0.5]], "relaxed_in": "r²SCAN", "before_relaxation": {"source": "a calculated one from the Alexandria database", "space_group": "Cmmm", "cell": {"a": 4.071, "b": 12.232, "c": 5.958}, "sites": [["Ni", "4k", 0, 0, 0.2596], ["Ni", "8n", 0, 0.3303, 0.249], ["Zn", "2b", 0.5, 0, 0], ["Ga", "2c", 0.5, 0, 0.5], ["Ga", "4i", 0, 0.162, 0], ["Ga", "4j", 0, 0.1671, 0.5]]}}, "notes_on_the_results": {"notes": ["The relaxed crystal is itself among the listed phases, one from Alexandria.", "No lower state came from starting with parallel spins."]}, "run_times": {"relaxation_and_ground_state": ["The learned potential PET-OMat, first guess at the structure, which DFT may not use (12 atoms): 12 s on 4 vCPUs (AMD EPYC).", "r²SCAN single point, 5 runs (12 atoms): from 14 s (216 k-points, light settings) to 32 s (576 k-points) on 4 vCPUs (AMD EPYC), summing to 1.8 min.", "r²SCAN relaxation (12 atoms, 270 k-points, 6 steps): 10 s on 16 vCPUs (AMD EPYC).", "r²SCAN single point with band energies (12 atoms, 320 k-points, bands at 261 k-points): 18 s on 16 vCPUs (AMD EPYC).", "Together these used 15 vCPU-minutes."]}}